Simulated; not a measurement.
{"formula": "Co2P2O7", "space_group": "C2/c", "property": "altermagnetism and spin splitting", "method": {"name": "r²SCAN+U (U = 2.3 eV on Co)", "program": "dft", "known_error": "Its classing of a given order agreed with a second analysis for all 137 antiferromagnets in our tests, and r²SCAN overstated the largest splitting by 40% in the one metal that we set against photoemission (Yang et al., arXiv:2405.12575)."}, "notes": ["The remaining notes are on the crystal's structure and ground state.", "In our tests on oxides, the gap in r²SCAN with a U missed measured ones by 0.5 eV on average, and was about as often too wide as too narrow.", "r²SCAN+U can choose the wrong magnetic order, or give one to a crystal that really has none."], "structure": {"cell": {"a": 6.839, "b": 8.352, "c": 9.095, "beta": 106.94}, "sites": [["Co", "8f", 0.0266, 0.1826, 0.481], ["P", "8f", 0.1986, 0.4903, 0.7042], ["O", "4e", 0, 0.5618, 0.25], ["O", "8f", 0.1315, 0.0075, 0.6435], ["O", "8f", 0.1642, 0.3585, 0.1108], ["O", "8f", 0.239, 0.3445, 0.6157]], "relaxed_in": "r²SCAN+U (U = 2.3 eV on Co)", "starting_structure": "a calculated one from the Alexandria database"}, "values": {"is_altermagnet": true, "largest_spin_moment_within_a_sphere_μB": 2.58, "wave_type": "d", "mean_splitting_in_the_top_1_eV_of_filled_states_eV": 0.041, "mean_splitting_in_the_bottom_1_eV_of_empty_states_eV": 0.034, "largest_splitting_in_those_filled_states_eV": 0.224, "is_clearly_below_other_sorts_of_order": true, "best_other_order_less_best_altermagnet_meV_per_magnetic_atom": 0.9}, "ground_state": {"method": "r²SCAN+U", "program": "dft", "energy_above_hull_meV_per_atom": 9, "magnetic_order": "antiferromagnetic"}, "notes_on_the_results": {"notes": ["In the calculated order, spins are parallel out to 4.06 Å, and opposed in all of the Co–Co pairs at 4.11 Å and in all at 4.96 Å. The real crystal's pattern can be another.", "It is an altermagnet, of d-wave type. No translation or inversion takes one spin's atoms to the other's, but a twofold rotation does. So the two spins' bands are split, with a sign that changes across two surfaces through Γ. Of the orders that were searched, the best that isn't an altermagnet lies 0.9 meV per Co higher. That compares the best order of each sort on the structure and k-points of the search's rougher runs, and so leaves out what each gains by relaxing. An order that alternates from cell to cell is no altermagnet. For each of the 5 distinct ways to double the cell, the one that is most like this order was also run, with no atom moved from this order's own relaxed structure. The lowest of those, which alternates across the (1 1 −1) planes, lies 0.9 meV per Co higher. The energy that is given for the best other order counts the lowest of the doubled cells too.", "The splittings leave out spin–orbit coupling, and are between each band and the same band of the other spin at its k-point. A mean splitting is over a mesh of 1,009 k-points that is skewed to keep off the planes where symmetry allows no splitting. The largest splitting found in the top 1 eV of the filled states is 0.22 eV, between −0.24 and −0.02 eV from the valence top, at the zone-boundary point k = (0.5, 0.5, 0). Bands are paired in order of energy, which understates a splitting where they cross. Here k is in the reciprocal axes of the conventional cell.", "The remaining notes are on the crystal's structure and ground state.", "The crystal lies 9 meV per atom above another structure of this formula, a measured one (COD 2006658) in space group P2_1/c."]}, "run_times": {"this_property": ["r²SCAN+U single point with band energies, 2 runs (22 atoms, 144 k-points, bands at 252 k-points, spin-polarised): 58 to 65 s each on 16 vCPUs (AMD EPYC).", "r²SCAN+U single point, 6 runs (spin-polarised): from 23 s (22 atoms, 96 k-points) to 2.9 min (44 atoms, 48 k-points) on 16 vCPUs, summing to 7.1 min.", "Together these used 2.4 vCPU-hours."]}}